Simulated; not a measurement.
{"formula": "Ba2Pd12Si7", "space_group": "P-6", "property": "orbital make-up of the electronic states", "method": {"name": "r²SCAN, with Löwdin's projections of the states", "program": "our DFT code", "known_error": "In our tests on 61 crystals, our DFT code and VASP agreed within 0.05 eV on a centre and 1 point on a share nine times in ten, but another choice of orbitals often changes a share by 10 to 60% of itself, and typically moves a centre by 0.1 eV, or by 0.3 for an early metal's d and 0.7 for a metal's p."}, "notes": ["Our DFT code projects the states on free atoms' orbitals, made orthogonal by Löwdin's method, and our own script averages over energy, so counts and shares are approximate.", "A shell's centre is the mean energy of the middle 80% of its filled states, over all its element's atoms, and its marks are the means around their 10% and 90% points. Its count includes its share of the bonds, so a formally empty shell has one too.", "Energies are from the Fermi level, and states are counted down to −12 eV, or −17 for Ba 5p and Si 3p. A shell may have gaps between its marks, so its centre is a mean and needn't be a level. Weight in a distant band can pull a mark far out, and the centre too.", "Densities of states are of both spins, and are converged to about 5%, except beside narrow peaks and in dips. Those at the Fermi level are averaged over about 0.1 eV, so beside a steep edge they take in its tail.", "The rest of the states lies in shells that aren't named, such as most elements' outer s, or in no orbital, as between the atoms. Most metals' empty p shells aren't projected on, so their neighbours' counts and shares take in part of that weight.", "The empty d shell of Ba is projected on for the shares, and not for the counts.", "The d shell of Ba is wide enough to take in part of the neighbours' states, so its weight at the Fermi level can be too high.", "These states are calculated without spin–orbit coupling, which would split Ba 5p."], "values": {"filled_shells": {"Ba 5p": {"electrons_per_atom": 5.9, "centre_eV": -13.03, "lower_mark_eV": -13.4, "upper_mark_eV": -10.3}, "Pd 4d": {"electrons_per_atom": 9.3, "centre_eV": -3.65, "lower_mark_eV": -5.6, "upper_mark_eV": -1.9}, "Si 3p": {"electrons_per_atom": 2.9, "centre_eV": -3.75, "lower_mark_eV": -6.3, "upper_mark_eV": -0.5}}, "states_at_the_fermi_level_per_eV_per_atom": 0.41, "mean_states_per_eV_per_atom_in_ranges_from_the_fermi_level": {"−1.5 to 0 eV": 0.42, "−0.3 to 0 eV": 0.52, "0 to 0.3 eV": 0.3, "0 to 1.5 eV": 0.36}, "shares_at_the_fermi_level_percent": {"Si 3p": 38, "Pd 4d": 34, "Ba 5d": 12, "the rest": 16}, "states_at_the_fermi_level_per_eV_per_atom_of_its_element": {"Ba 5d": 0.5, "Pd 4d": 0.25, "Si 3p": 0.47}}, "structure": {"cell": {"a": 10.25, "c": 3.844}, "sites": [["Ba", "1a", 0, 0, 0], ["Ba", "1d", "1/3", "2/3", 0.5], ["Pd", "3j", 0.1004, 0.3898, 0], ["Pd", "3j", 0.402, 0.2145, 0], ["Pd", "3k", 0.0484, 0.7635, 0.5], ["Pd", "3k", 0.5363, 0.0998, 0.5], ["Si", "1e", "2/3", "1/3", 0], ["Si", "3j", 0.0574, 0.6171, 0], ["Si", "3k", 0.2753, 0.0415, 0.5]], "relaxed_in": "r²SCAN", "starting_structure": "a calculated one from the Alexandria database"}, "ground_state": {"method": "r²SCAN", "program": "our DFT code", "energy_above_hull_meV_per_atom": 69, "magnetic_order": "none"}, "notes_on_the_results": {"notes": ["Within 1.5 eV of the Fermi level the density of states, per eV and atom and averaged over about 0.1 eV, is highest (0.55) at −0.10 eV. Within 1.5 eV of the Fermi level it is lowest (0.28) at +0.30 eV."]}, "run_times": {"this_property": ["Our DFT code, r²SCAN single point with density of states, 2 runs (21 atoms, 144 k-points, 1,088-point k-mesh for the density of states): 2.6 to 2.8 min each on 16 vCPUs (Intel Xeon).", "Of these, the runs added for the analysis of the shells (methods run: r²SCAN) used 41 vCPU-minutes.", "Of these, the runs added for the analysis of the Fermi level (methods run: r²SCAN) used 45 vCPU-minutes.", "A calculation may also rest on runs that weren't added for it."]}}